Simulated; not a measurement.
{"material": "VPd₂ on c-BN(001)", "family": "contacts to nitride semiconductors", "design": {"semiconductor": "c-BN", "face": "(001)", "contact": "VPd2"}, "name": "VPd₂ on c-BN(001)", "semiconductor": "c-BN", "semiconductor_face": "(001)", "contact": "VPd2", "contact_structure": "relaxed from COD 1523676", "contact_space_group": "Immm", "spin": "none, so any magnetic order is left out", "terminating_element": null, "segregated_element": null, "method": "Periodic cells of alternating semiconductor and contact, each with two interfaces and its own orientation of the contact, which takes the strain. The learned potential PET-MAD chose each cell's endings and arrangement. Our DFT code then relaxed all but the semiconductor's middle in r²SCAN (PAW, 480 eV). A barrier joins r²SCAN's Fermi level to the bulk's HSE06 band edges through the electrostatic potential in that middle, with spin–orbit coupling in the valence edge. It and the interface energy are means of the cell's two interfaces. The interface energy is against the bulk semiconductor and the strained contact, whose strain energy is the learned potential's, at the chemical potentials given, which are in the middle of any range that is left free, and against the pure element for any added atoms. That with no reservoir has each cell at the potentials that favour it least, of those that the two crystals allow. A relaxation has settled once its forces are under 0.12 eV/Å and the next step promises under 0.03 eV, or once they are under 0.35 eV/Å and two steps have gained under 0.03 eV.", "check_against_measurements": {"summary": "This method failed its comparison with measurements on such contacts. Against published electron barriers of 13 contacts on GaN and AlN, it was 1.16 eV off (root mean square), though studies of n-type and p-type layers differ by more than that among themselves. Within one study, the difference between two contacts was 1.00 eV off, which is worse than the 0.42 eV of predicting none. AlGaN₂, BN, most compounds and interface energies are unchecked. That comparison came before the search was made to favour stoichiometric faces, and a rerun of most of its cases was still worse than predicting none. The calculated gaps of GaN and AlN are 3.15 and 5.61 eV, against a measured 3.43 (Liu et al., MRS Proceedings) and 6.02 (Physical Review B 82, 075208, 2010). So these values are this method's, and aren't known to be a real contact's.", "properties": {}}, "notes": ["every interface is clean and at 0 K; the search lets the outer 3 to 4 Å of each crystal mix, which for a reactive metal can take up most or all of the contact, as that may be only 11 Å thick", "the search is short and can miss the lowest arrangement, and the barriers have no image lowering or band bending", "the k-mesh is shifted to leave out the zone's centre, so states at a band's very edge aren't sampled; a negative barrier means that the Fermi level lies in the band, and its size is rough", "VASP supplied the band edges' small steps from the k-mesh to the true extrema, and the spin–orbit shift", "in choosing the cells, any more or less N than a stoichiometric face has was priced at whichever end of the semiconductor's range of chemical potentials favours it least"], "electron_barrier_eV": 3.24, "hole_barrier_eV": 2.54, "hse06_band_gap_eV": 5.78, "interface_energy_J_per_m2": 3.64, "interface_energy_with_no_reservoir_J_per_m2": 4.05, "values_are": "means over the cells", "cells_without_a_result": 0, "barrier_standard_error_eV": 0.41, "barrier_standard_error_is": "from the difference between a cell's two interfaces", "chemical_potentials_against_the_elements_eV": {"B": -1.32, "N": -1.32, "V": -0.42, "Pd": -0.21}, "cells": [{"contact_face": "(001)", "contact_strains_percent": [1.6, -6.0], "area_angstrom2": 39.2, "formula": "B62N62Pd24V16", "electron_barrier_eV": 3.35, "hole_barrier_eV": 2.43, "interface_energy_J_per_m2": 3.76, "rough_electron_barriers_at_the_semiconductors_upper_and_lower_faces_from_the_field_in_its_middle_eV": [2.81, 3.89], "k_mesh": [6, 4, 1], "largest_force_eV_per_angstrom": 0.197, "relaxation_settled": true, "thickest_mixed_layer_angstrom": 0.0, "contact_atoms": 40, "contact_atoms_over_3.6_angstrom_from_the_semiconductors": 24, "structure_from_the_learned_potential": {"lattice_angstrom": [[5.11, 0.0, 0.0], [0.0, 7.665, 0.0], [0.034, 1.031, 33.242]], "species": ["Pd", "Pd", "Pd", "Pd", "Pd", "Pd", "Pd", "Pd", "V", "V", "V", "V", "B", "N", "N", "N", "N", "B", "B", "B", "B", "B", "B", "N", "N", "N", "N", "N", "N", "B", "B", "B", "B", "B", "B", "N", "N", "N", "N", "N", "N", "B", "B", "B", "B", "B", "B", "N", "N", "N", "N", "N", "N", "B", "B", "B", "B", "B", "B", "N", "N", "N", "N", "N", "N", "B", "B", "B", "B", "B", "B", "N", "N", "N", "N", "N", "N", "B", "B", "B", "B", "B", "B", "N", "N", "N", "N", "N", "N", "B", "B", "B", "B", "B", "B", "N", "N", "N", "N", "N", "N", "B", "B", "B", "B", "B", "B", "N", "N", "N", "N", "N", "N", "B", "B", "B", "B", "B", "B", "N", "N", "N", "N", "N", "N", "B", "B", "B", "B", "B", "B", "N", "N", "N", "N", "B", "V", "V", "V", "V", "Pd", "Pd", "Pd", "Pd", "Pd", "Pd", "Pd", "Pd", "V", "V", "V", "V", "Pd", "Pd", "Pd", "Pd", "Pd", "Pd", "Pd", "Pd", "V", "V", "V", "V"], "cartesian_positions_angstrom": [[1.275, 5.281, -12.345], [3.83, 5.292, -12.344], [3.83, 1.59, -12.292], [1.275, 1.625, -12.275], [0.007, 7.215, -10.937], [2.545, 7.214, -10.934], [0.009, 3.53, -10.657], [2.541, 3.532, -10.652], [3.829, 1.282, -9.554], [1.272, 1.327, -9.453], [3.837, 5.78, -9.183], [1.276, 5.627, -9.126], [3.83, 3.723, -8.952], [3.833, 7.541, -8.12], [1.276, 7.509, -8.126], [1.273, 2.494, -8.061], [3.833, 2.596, -8.057], [5.115, 7.618, -7.256], [2.55, 7.618, -7.26], [0.016, 2.557, -7.22], [2.536, 2.551, -7.227], [0.244, 5.139, -7.182], [2.309, 5.137, -7.186], [0.016, 3.852, -6.332], [2.543, 3.849, -6.335], [0.003, 1.254, -6.324], [2.556, 1.252, -6.325], [0.005, 6.375, -6.288], [2.547, 6.373, -6.292], [3.837, 3.855, -5.433], [3.835, 1.266, -5.422], [1.28, 1.264, -5.423], [3.832, 6.365, -5.408], [1.279, 3.831, -5.4], [1.276, 6.388, -5.377], [3.834, 2.563, -4.534], [1.282, 2.55, -4.524], [3.83, 7.654, -4.515], [3.833, 5.102, -4.506], [1.278, 7.662, -4.505], [1.275, 5.103, -4.495], [2.558, 0.002, -3.612], [2.561, 2.556, -3.627], [2.557, 5.107, -3.604], [5.108, 0.002, -3.615], [5.112, 2.557, -3.63], [5.108, 5.107, -3.603], [2.555, 1.278, -2.71], [2.555, 3.832, -2.71], [2.555, 6.387, -2.71], [5.11, 1.278, -2.71], [5.11, 3.832, -2.71], [5.11, 6.387, -2.71], [3.832, 6.387, -1.807], [3.832, 1.278, -1.807], [3.832, 3.832, -1.807], [1.278, 6.387, -1.807], [1.278, 1.278, -1.807], [1.278, 3.832, -1.807], [3.832, 7.665, -0.903], [3.832, 2.555, -0.903], [3.832, 5.11, -0.903], [1.278, 7.665, -0.903], [1.278, 2.555, -0.903], [1.278, 5.11, -0.903], [0.0, 5.11, 0.0], [0.0, 0.0, 0.0], [0.0, 2.555, 0.0], [2.555, 5.11, 0.0], [2.555, 0.0, 0.0], [2.555, 2.555, 0.0], [0.0, 6.387, 0.903], [0.0, 1.278, 0.903], [0.0, 3.832, 0.903], [2.555, 6.387, 0.903], [2.555, 1.278, 0.903], [2.555, 3.832, 0.903], [1.278, 3.832, 1.807], [1.278, 6.387, 1.807], [1.278, 1.278, 1.807], [3.832, 3.832, 1.807], [3.832, 6.387, 1.807], [3.832, 1.278, 1.807], [1.278, 5.11, 2.71], [1.278, 7.665, 2.71], [1.278, 2.555, 2.71], [3.832, 5.11, 2.71], [3.832, 7.665, 2.71], [3.832, 2.555, 2.71], [2.556, 2.547, 3.604], [2.557, 5.107, 3.607], [2.557, 0.001, 3.603], [0.0, 2.56, 3.607], [-0.0, 5.114, 3.604], [-0.001, 0.001, 3.608], [5.115, 6.388, 4.517], [2.558, 1.274, 4.51], [5.11, 3.838, 4.509], [2.558, 6.388, 4.511], [2.562, 3.824, 4.506], [5.112, 1.281, 4.509], [3.836, 6.386, 5.401], [1.281, 3.828, 5.398], [1.284, 6.388, 5.406], [1.281, 1.28, 5.4], [3.836, 3.83, 5.407], [3.835, 1.278, 5.405], [1.283, 5.104, 6.312], [1.276, 2.552, 6.314], [3.841, 5.108, 6.319], [3.831, 2.554, 6.32], [3.837, 7.664, 6.319], [1.282, 7.67, 6.31], [2.567, 5.13, 7.196], [5.112, 5.132, 7.198], [2.564, 7.643, 7.196], [2.551, 2.555, 7.208], [5.11, 2.553, 7.211], [5.112, 7.642, 7.193], [2.558, 6.386, 8.106], [0.009, 6.389, 8.106], [2.552, 3.809, 8.129], [2.545, 1.301, 8.127], [0.007, 3.797, 8.138], [0.005, 1.306, 8.138], [1.279, 4.078, 8.85], [1.277, 1.033, 8.854], [3.842, 6.388, 9.034], [1.286, 6.387, 9.051], [3.825, 3.861, 9.107], [3.821, 1.251, 9.104], [3.849, 5.151, 9.869], [3.853, 7.627, 9.866], [1.294, 5.064, 9.892], [1.289, 0.041, 9.892], [3.72, 2.556, 10.435], [2.664, 0.555, 11.265], [2.663, 4.552, 11.268], [5.052, 0.522, 11.3], [5.05, 4.589, 11.301], [1.311, 2.554, 12.348], [3.877, 2.554, 12.565], [1.308, 6.388, 12.658], [3.859, 6.388, 12.693], [2.584, 4.418, 14.096], [2.585, 0.691, 14.095], [0.038, 4.425, 14.103], [0.039, 0.685, 14.101], [3.865, 6.386, 15.432], [3.867, 2.553, 15.477], [1.314, 6.385, 15.429], [1.308, 2.553, 15.442], [0.034, 0.634, 16.781], [0.034, 4.475, 16.791], [2.588, 0.635, 16.779], [2.588, 4.474, 16.788], [3.866, 6.397, 18.237], [3.867, 2.543, 18.245], [1.312, 6.397, 18.236], [1.312, 2.543, 18.245], [2.586, 4.459, 19.548], [2.588, 0.644, 19.607], [0.03, 4.46, 19.549], [0.032, 0.644, 19.606]]}, "structure_relaxed_in_r2scan": {"lattice_angstrom": [[5.11, 0.0, 0.0], [0.0, 7.665, 0.0], [0.014, 1.007, 33.247]], "species": ["Pd", "Pd", "Pd", "Pd", "Pd", "Pd", "Pd", "Pd", "V", "V", "V", "V", "B", "N", "N", "N", "N", "B", "B", "B", "B", "B", "B", "N", "N", "N", "N", "N", "N", "B", "B", "B", "B", "B", "B", "N", "N", "N", "N", "N", "N", "B", "B", "B", "B", "B", "B", "N", "N", "N", "N", "N", "N", "B", "B", "B", "B", "B", "B", "N", "N", "N", "N", "N", "N", "B", "B", "B", "B", "B", "B", "N", "N", "N", "N", "N", "N", "B", "B", "B", "B", "B", "B", "N", "N", "N", "N", "N", "N", "B", "B", "B", "B", "B", "B", "N", "N", "N", "N", "N", "N", "B", "B", "B", "B", "B", "B", "N", "N", "N", "N", "N", "N", "B", "B", "B", "B", "B", "B", "N", "N", "N", "N", "N", "N", "B", "B", "B", "B", "B", "B", "N", "N", "N", "N", "B", "V", "V", "V", "V", "Pd", "Pd", "Pd", "Pd", "Pd", "Pd", "Pd", "Pd", "V", "V", "V", "V", "Pd", "Pd", "Pd", "Pd", "Pd", "Pd", "Pd", "Pd", "V", "V", "V", "V"], "cartesian_positions_angstrom": [[1.281, 5.289, -12.316], [3.836, 5.297, -12.303], [3.835, 1.636, -12.254], [1.28, 1.678, -12.241], [0.012, 7.25, -10.944], [2.547, 7.251, -10.942], [0.014, 3.553, -10.609], [2.544, 3.552, -10.609], [3.835, 1.287, -9.52], [1.278, 1.336, -9.455], [3.835, 5.83, -9.236], [1.278, 5.65, -9.114], [3.834, 3.808, -8.88], [3.834, 7.562, -8.125], [1.279, 7.509, -8.139], [1.279, 2.517, -8.072], [3.834, 2.633, -8.05], [5.114, 7.618, -7.264], [2.554, 7.621, -7.265], [0.026, 2.555, -7.217], [2.532, 2.553, -7.217], [0.177, 5.137, -7.191], [2.38, 5.137, -7.19], [0.019, 3.857, -6.331], [2.538, 3.855, -6.332], [0.002, 1.261, -6.331], [2.554, 1.262, -6.328], [0.002, 6.374, -6.296], [2.552, 6.377, -6.297], [3.833, 3.855, -5.438], [3.834, 1.264, -5.439], [1.277, 1.266, -5.435], [3.831, 6.372, -5.412], [1.279, 3.839, -5.405], [1.277, 6.39, -5.389], [3.832, 2.559, -4.536], [1.279, 2.554, -4.52], [3.832, 7.66, -4.515], [3.832, 5.104, -4.508], [1.278, 7.668, -4.507], [1.277, 5.108, -4.496], [2.557, 0.001, -3.615], [2.559, 2.555, -3.623], [2.556, 5.109, -3.609], [5.108, 0.001, -3.616], [5.108, 2.555, -3.624], [5.108, 5.109, -3.608], [2.555, 1.278, -2.71], [2.555, 3.832, -2.71], [2.555, 6.387, -2.71], [5.11, 1.278, -2.71], [5.11, 3.832, -2.71], [5.11, 6.387, -2.71], [3.832, 6.387, -1.807], [3.832, 1.278, -1.807], [3.832, 3.832, -1.807], [1.278, 6.387, -1.807], [1.278, 1.278, -1.807], [1.278, 3.832, -1.807], [3.832, 7.665, -0.903], [3.832, 2.555, -0.903], [3.832, 5.11, -0.903], [1.278, 7.665, -0.903], [1.278, 2.555, -0.903], [1.278, 5.11, -0.903], [0.0, 5.11, 0.0], [0.0, 0.0, 0.0], [0.0, 2.555, 0.0], [2.555, 5.11, 0.0], [2.555, 0.0, 0.0], [2.555, 2.555, 0.0], [0.0, 6.387, 0.903], [0.0, 1.278, 0.903], [0.0, 3.832, 0.903], [2.555, 6.387, 0.903], [2.555, 1.278, 0.903], [2.555, 3.832, 0.903], [1.278, 3.832, 1.807], [1.278, 6.387, 1.807], [1.278, 1.278, 1.807], [3.832, 3.832, 1.807], [3.832, 6.387, 1.807], [3.832, 1.278, 1.807], [1.278, 5.11, 2.71], [1.278, 7.665, 2.71], [1.278, 2.555, 2.71], [3.832, 5.11, 2.71], [3.832, 7.665, 2.71], [3.832, 2.555, 2.71], [2.555, 2.555, 3.608], [2.556, 5.108, 3.608], [2.556, 0.0, 3.61], [-0.0, 2.555, 3.61], [-0.0, 5.113, 3.61], [-0.0, -0.0, 3.608], [5.113, 6.39, 4.519], [2.559, 1.28, 4.514], [5.112, 3.834, 4.514], [2.557, 6.385, 4.514], [2.559, 3.831, 4.514], [5.112, 1.276, 4.514], [3.833, 6.388, 5.41], [1.281, 3.831, 5.412], [1.281, 6.388, 5.414], [1.28, 1.278, 5.412], [3.835, 3.83, 5.415], [3.835, 1.279, 5.416], [1.279, 5.107, 6.318], [1.276, 2.555, 6.316], [3.832, 5.109, 6.32], [3.832, 2.555, 6.322], [3.834, 7.665, 6.321], [1.278, 7.668, 6.318], [2.562, 5.125, 7.216], [5.104, 5.131, 7.214], [2.562, 7.645, 7.215], [2.551, 2.555, 7.221], [5.112, 2.556, 7.223], [5.105, 7.648, 7.217], [2.548, 6.385, 8.116], [0.004, 6.389, 8.116], [2.547, 3.809, 8.132], [2.548, 1.298, 8.13], [0.002, 3.809, 8.135], [0.002, 1.305, 8.136], [1.275, 4.058, 8.872], [1.275, 1.053, 8.872], [3.832, 6.388, 9.053], [1.277, 6.388, 9.066], [3.826, 3.867, 9.117], [3.825, 1.242, 9.117], [3.836, 5.141, 9.861], [3.836, 7.634, 9.862], [1.28, 5.061, 9.897], [1.279, 0.05, 9.897], [3.766, 2.555, 10.4], [2.639, 0.607, 11.25], [2.64, 4.508, 11.25], [5.038, 0.567, 11.278], [5.039, 4.55, 11.28], [1.295, 2.558, 12.38], [3.859, 2.559, 12.571], [1.294, 6.389, 12.648], [3.848, 6.388, 12.647], [2.571, 4.424, 14.083], [2.572, 0.69, 14.074], [0.024, 4.43, 14.089], [0.024, 0.684, 14.079], [3.85, 6.385, 15.452], [3.853, 2.559, 15.482], [1.299, 6.392, 15.436], [1.297, 2.553, 15.457], [0.02, 0.644, 16.778], [0.021, 4.468, 16.797], [2.575, 0.644, 16.776], [2.574, 4.467, 16.794], [3.852, 6.401, 18.247], [3.85, 2.538, 18.266], [1.297, 6.406, 18.243], [1.296, 2.537, 18.276], [2.57, 4.471, 19.548], [2.57, 0.638, 19.624], [0.021, 4.472, 19.549], [0.023, 0.637, 19.622]]}}, {"contact_face": "(011)", "contact_strains_percent": [-1.1, -6.4], "area_angstrom2": 45.7, "formula": "B66N67Pd33V20", "electron_barrier_eV": 3.13, "hole_barrier_eV": 2.65, "interface_energy_J_per_m2": 3.51, "rough_electron_barriers_at_the_semiconductors_upper_and_lower_faces_from_the_field_in_its_middle_eV": [2.51, 3.76], "k_mesh": [6, 4, 1], "largest_force_eV_per_angstrom": 0.191, "relaxation_settled": true, "thickest_mixed_layer_angstrom": 0.0, "contact_atoms": 53, "contact_atoms_over_3.6_angstrom_from_the_semiconductors": 37, "structure_from_the_learned_potential": {"lattice_angstrom": [[2.555, 5.11, 0.0], [-7.665, 2.555, 0.0], [-2.215, 0.803, 33.737]], "species": ["Pd", "Pd", "Pd", "Pd", "Pd", "Pd", "Pd", "Pd", "V", "V", "V", "V", "B", "B", "B", "N", "N", "N", "N", "N", "N", "N", "B", "B", "B", "B", "B", "B", "B", "N", "N", "N", "N", "N", "N", "N", "B", "B", "B", "B", "B", "B", "B", "N", "N", "N", "N", "N", "N", "N", "B", "B", "B", "B", "B", "B", "B", "N", "N", "N", "N", "N", "N", "N", "B", "B", "B", "B", "B", "B", "B", "N", "N", "N", "N", "N", "N", "N", "B", "B", "B", "B", "B", "B", "B", "N", "N", "N", "N", "N", "N", "N", "B", "B", "B", "B", "B", "B", "B", "N", "N", "N", "N", "N", "N", "N", "B", "B", "B", "B", "B", "B", "B", "N", "N", "N", "N", "N", "N", "N", "B", "B", "B", "B", "B", "B", "B", "N", "N", "N", "N", "N", "N", "N", "B", "B", "B", "B", "B", "B", "B", "N", "N", "N", "N", "Pd", "V", "V", "V", "V", "Pd", "Pd", "Pd", "Pd", "Pd", "Pd", "Pd", "Pd", "V", "V", "V", "V", "Pd", "Pd", "Pd", "Pd", "Pd", "Pd", "Pd", "Pd", "V", "V", "V", "V", "Pd", "Pd", "Pd", "Pd", "Pd", "Pd", "Pd", "Pd", "V", "V", "V", "V"], "cartesian_positions_angstrom": [[-1.946, 2.546, -12.37], [0.613, 3.1, -12.289], [-4.542, 1.891, -12.28], [-4.586, 6.442, -12.186], [0.035, 5.422, -11.11], [-2.675, 4.665, -11.021], [-5.14, 3.967, -10.626], [-0.088, 1.1, -10.605], [1.396, 3.741, -9.675], [-1.04, 3.582, -9.67], [-3.846, 6.492, -9.637], [-4.008, 1.41, -9.585], [-3.882, 3.896, -8.958], [-6.399, 3.828, -8.923], [-1.231, 1.225, -8.904], [-1.278, 5.098, -8.182], [-3.839, 5.114, -8.112], [1.284, 5.108, -8.104], [-3.822, 2.653, -8.1], [-6.394, 5.068, -8.079], [-1.283, 2.466, -8.079], [-6.382, 2.601, -8.061], [-2.536, 5.121, -7.259], [-0.019, 5.097, -7.258], [-5.105, 5.122, -7.195], [-5.111, 7.66, -7.188], [-2.556, 2.563, -7.2], [0.006, 2.539, -7.186], [-5.104, 2.574, -7.188], [-2.546, 6.394, -6.319], [-0.003, 3.826, -6.324], [-2.537, 3.843, -6.314], [-2.565, 1.274, -6.315], [-5.109, 6.392, -6.301], [-5.098, 3.836, -6.285], [0.0, 1.273, -6.281], [-1.274, 6.384, -5.408], [-3.824, 6.386, -5.412], [1.272, 3.833, -5.408], [-1.268, 3.837, -5.41], [-1.282, 1.274, -5.405], [-3.817, 3.832, -5.398], [-6.381, 3.83, -5.389], [-3.835, 2.552, -4.504], [-1.286, 2.554, -4.512], [-3.823, 5.114, -4.512], [-1.277, 5.108, -4.506], [1.275, 2.557, -4.506], [-6.386, 2.546, -4.504], [1.268, 5.109, -4.509], [2.552, 5.108, -3.608], [-0.004, 2.558, -3.611], [-5.109, 2.554, -3.605], [-5.106, 5.111, -3.61], [-0.004, 5.109, -3.605], [-2.557, 2.556, -3.609], [-2.551, 5.112, -3.606], [0.0, 1.278, -2.71], [0.0, 3.832, -2.71], [-5.11, 3.832, -2.71], [-5.11, 6.387, -2.71], [-2.555, 1.278, -2.71], [-2.555, 3.832, -2.71], [-2.555, 6.387, -2.71], [-3.832, 6.387, -1.807], [-6.387, 3.832, -1.807], [-1.278, 6.387, -1.807], [-3.832, 3.832, -1.807], [1.278, 3.832, -1.807], [-1.278, 1.278, -1.807], [-1.278, 3.832, -1.807], [-6.387, 2.555, -0.903], [-6.387, 5.11, -0.903], [-3.832, 2.555, -0.903], [-3.832, 5.11, -0.903], [1.278, 5.11, -0.903], [-1.278, 2.555, -0.903], [-1.278, 5.11, -0.903], [-2.555, 5.11, 0.0], [-5.11, 2.555, 0.0], [0.0, 5.11, 0.0], [-2.555, 2.555, 0.0], [-5.11, 5.11, 0.0], [0.0, 0.0, 0.0], [0.0, 2.555, 0.0], [-2.555, 6.387, 0.903], [-5.11, 3.832, 0.903], [-2.555, 1.278, 0.903], [-2.555, 3.832, 0.903], [-5.11, 6.387, 0.903], [0.0, 1.278, 0.903], [0.0, 3.832, 0.903], [-1.278, 3.832, 1.807], [-1.278, 6.387, 1.807], [1.278, 3.832, 1.807], [-1.278, 1.278, 1.807], [-3.832, 3.832, 1.807], [-3.832, 6.387, 1.807], [-6.387, 3.832, 1.807], [-1.278, 5.11, 2.71], [-3.832, 2.555, 2.71], [1.278, 5.11, 2.71], [-1.278, 2.555, 2.71], [-3.832, 5.11, 2.71], [-6.387, 2.555, 2.71], [-6.387, 5.11, 2.71], [0.004, 2.554, 3.598], [0.002, 5.1, 3.595], [-5.109, 5.109, 3.606], [-0.0, -0.012, 3.604], [-2.554, 2.548, 3.595], [-2.559, 5.1, 3.606], [-5.111, 2.552, 3.605], [-2.552, 1.266, 4.512], [-2.553, 3.815, 4.517], [-2.562, 6.388, 4.514], [0.004, 1.27, 4.52], [-5.113, 6.383, 4.525], [0.006, 3.826, 4.518], [-5.11, 3.83, 4.521], [-1.278, 1.26, 5.371], [-1.275, 3.83, 5.38], [-3.842, 1.302, 5.38], [-6.375, 3.826, 5.4], [-3.837, 6.392, 5.402], [-3.83, 3.825, 5.412], [1.282, 3.819, 5.421], [-1.286, 5.118, 6.282], [-1.273, 2.533, 6.288], [-3.823, 5.115, 6.31], [-6.385, 2.545, 6.34], [-3.838, 2.56, 6.353], [1.285, 2.569, 6.349], [1.273, 5.071, 6.361], [0.014, 0.185, 7.126], [-2.558, 2.398, 7.154], [-2.561, 5.235, 7.182], [-0.031, 5.208, 7.177], [-5.079, 4.993, 7.201], [0.0, 2.428, 7.192], [-5.117, 2.559, 7.362], [-2.558, 1.252, 8.107], [0.053, 1.231, 8.116], [-5.016, 3.874, 8.139], [-2.634, 6.36, 8.147], [-1.376, 3.769, 8.428], [-3.916, 5.163, 9.246], [-6.334, 4.58, 9.486], [-1.26, 6.042, 9.601], [-1.227, 1.407, 9.616], [2.152, 4.357, 10.499], [-2.961, 3.114, 10.609], [-5.536, 2.423, 10.698], [-0.361, 3.729, 10.787], [-4.82, 4.725, 11.841], [0.299, 1.462, 11.922], [-2.266, 5.324, 11.947], [-2.262, 0.892, 11.957], [1.029, 3.731, 13.081], [-4.106, 6.906, 13.084], [-1.53, 3.089, 13.113], [-4.095, 2.467, 13.07], [-5.948, 4.024, 14.256], [-3.406, 4.65, 14.287], [-0.839, 0.822, 14.296], [-0.846, 5.294, 14.294], [-2.674, 6.921, 15.455], [-2.67, 2.443, 15.475], [-5.23, 6.272, 15.472], [-0.115, 3.082, 15.473], [0.589, 5.284, 16.662], [-7.081, 3.373, 16.648], [-1.969, 4.644, 16.647], [-4.531, 4.005, 16.648], [1.289, 3.03, 17.836], [-3.821, 6.226, 17.808], [-1.258, 2.381, 17.848], [-3.813, 1.738, 17.828], [-5.659, 3.364, 19.038], [-3.092, 4.004, 19.012], [2.008, 5.284, 19.078], [-0.535, 4.636, 19.066], [-2.41, 1.735, 20.202], [0.181, 2.391, 20.218], [-2.417, 6.207, 20.119], [-4.976, 5.595, 20.14]]}, "structure_relaxed_in_r2scan": {"lattice_angstrom": [[2.555, 5.11, 0.0], [-7.665, 2.555, 0.0], [-3.513, 0.219, 33.699]], "species": ["Pd", "Pd", "Pd", "Pd", "Pd", "Pd", "Pd", "Pd", "V", "V", "V", "V", "B", "B", "B", "N", "N", "N", "N", "N", "N", "N", "B", "B", "B", "B", "B", "B", "B", "N", "N", "N", "N", "N", "N", "N", "B", "B", "B", "B", "B", "B", "B", "N", "N", "N", "N", "N", "N", "N", "B", "B", "B", "B", "B", "B", "B", "N", "N", "N", "N", "N", "N", "N", "B", "B", "B", "B", "B", "B", "B", "N", "N", "N", "N", "N", "N", "N", "B", "B", "B", "B", "B", "B", "B", "N", "N", "N", "N", "N", "N", "N", "B", "B", "B", "B", "B", "B", "B", "N", "N", "N", "N", "N", "N", "N", "B", "B", "B", "B", "B", "B", "B", "N", "N", "N", "N", "N", "N", "N", "B", "B", "B", "B", "B", "B", "B", "N", "N", "N", "N", "N", "N", "N", "B", "B", "B", "B", "B", "B", "B", "N", "N", "N", "N", "Pd", "V", "V", "V", "V", "Pd", "Pd", "Pd", "Pd", "Pd", "Pd", "Pd", "Pd", "V", "V", "V", "V", "Pd", "Pd", "Pd", "Pd", "Pd", "Pd", "Pd", "Pd", "V", "V", "V", "V", "Pd", "Pd", "Pd", "Pd", "Pd", "Pd", "Pd", "Pd", "V", "V", "V", "V"], "cartesian_positions_angstrom": [[-0.706, 3.196, -12.242], [1.888, 3.775, -12.153], [-3.311, 2.569, -12.28], [-3.307, 7.094, -12.203], [0.07, 5.545, -11.036], [-2.575, 4.782, -11.079], [-5.042, 4.066, -10.657], [0.006, 1.098, -10.674], [1.233, 3.736, -9.624], [-1.027, 3.703, -9.566], [-3.939, 6.464, -9.645], [-4.162, 1.607, -9.721], [-3.919, 3.909, -8.918], [-6.395, 3.827, -8.943], [-1.201, 1.202, -8.961], [-1.285, 5.125, -8.204], [-3.848, 5.118, -8.105], [1.282, 5.11, -8.117], [-3.82, 2.663, -8.108], [-6.403, 5.053, -8.077], [-1.29, 2.448, -8.113], [-6.373, 2.6, -8.083], [-2.532, 5.122, -7.277], [-0.03, 5.112, -7.282], [-5.12, 5.119, -7.202], [-5.114, 7.652, -7.214], [-2.555, 2.549, -7.22], [-0.002, 2.529, -7.201], [-5.113, 2.572, -7.201], [-2.548, 6.393, -6.334], [-0.008, 3.828, -6.338], [-2.541, 3.834, -6.329], [-2.569, 1.272, -6.324], [-5.112, 6.388, -6.316], [-5.102, 3.841, -6.288], [-0.002, 1.262, -6.289], [-1.278, 6.386, -5.429], [-3.827, 6.386, -5.421], [1.269, 3.832, -5.423], [-1.277, 3.833, -5.432], [-1.287, 1.272, -5.418], [-3.821, 3.836, -5.414], [-6.385, 3.832, -5.401], [-3.827, 2.552, -4.511], [-1.278, 2.555, -4.516], [-3.818, 5.113, -4.512], [-1.277, 5.109, -4.52], [1.279, 2.557, -4.507], [-6.384, 2.552, -4.508], [1.269, 5.107, -4.514], [2.553, 5.108, -3.617], [-0.003, 2.556, -3.616], [-5.107, 2.554, -3.614], [-5.102, 5.112, -3.617], [-0.005, 5.109, -3.617], [-2.55, 2.556, -3.617], [-2.547, 5.11, -3.614], [0.0, 1.278, -2.71], [0.0, 3.832, -2.71], [-5.11, 3.832, -2.71], [-5.11, 6.387, -2.71], [-2.555, 1.278, -2.71], [-2.555, 3.832, -2.71], [-2.555, 6.387, -2.71], [-3.832, 6.387, -1.807], [-6.387, 3.832, -1.807], [-1.278, 6.387, -1.807], [-3.832, 3.832, -1.807], [1.278, 3.832, -1.807], [-1.278, 1.278, -1.807], [-1.278, 3.832, -1.807], [-6.387, 2.555, -0.903], [-6.387, 5.11, -0.903], [-3.832, 2.555, -0.903], [-3.832, 5.11, -0.903], [1.278, 5.11, -0.903], [-1.278, 2.555, -0.903], [-1.278, 5.11, -0.903], [-2.555, 5.11, 0.0], [-5.11, 2.555, 0.0], [0.0, 5.11, 0.0], [-2.555, 2.555, 0.0], [-5.11, 5.11, 0.0], [0.0, 0.0, 0.0], [0.0, 2.555, 0.0], [-2.555, 6.387, 0.903], [-5.11, 3.832, 0.903], [-2.555, 1.278, 0.903], [-2.555, 3.832, 0.903], [-5.11, 6.387, 0.903], [0.0, 1.278, 0.903], [0.0, 3.832, 0.903], [-1.278, 3.832, 1.807], [-1.278, 6.387, 1.807], [1.278, 3.832, 1.807], [-1.278, 1.278, 1.807], [-3.832, 3.832, 1.807], [-3.832, 6.387, 1.807], [-6.387, 3.832, 1.807], [-1.278, 5.11, 2.71], [-3.832, 2.555, 2.71], [1.278, 5.11, 2.71], [-1.278, 2.555, 2.71], [-3.832, 5.11, 2.71], [-6.387, 2.555, 2.71], [-6.387, 5.11, 2.71], [0.002, 2.553, 3.609], [0.0, 5.099, 3.603], [-5.108, 5.112, 3.614], [0.002, -0.006, 3.607], [-2.554, 2.558, 3.602], [-2.557, 5.11, 3.607], [-5.112, 2.563, 3.609], [-2.554, 1.271, 4.503], [-2.557, 3.83, 4.51], [-2.553, 6.4, 4.509], [0.005, 1.268, 4.52], [-5.107, 6.391, 4.521], [0.005, 3.827, 4.518], [-5.111, 3.836, 4.527], [-1.28, 1.259, 5.387], [-1.283, 3.836, 5.393], [-3.836, 1.3, 5.395], [-6.38, 3.829, 5.427], [-3.828, 6.396, 5.422], [-3.826, 3.831, 5.426], [1.284, 3.82, 5.429], [-1.278, 5.129, 6.274], [-1.28, 2.534, 6.288], [-3.822, 5.113, 6.302], [-6.389, 2.555, 6.35], [-3.828, 2.564, 6.35], [1.279, 2.576, 6.343], [1.275, 5.07, 6.357], [0.017, 0.132, 7.165], [-2.56, 2.408, 7.167], [-2.55, 5.227, 7.182], [-0.039, 5.147, 7.207], [-5.083, 5.042, 7.212], [-0.01, 2.47, 7.198], [-5.103, 2.576, 7.351], [-2.56, 1.241, 8.104], [0.04, 1.253, 8.105], [-5.02, 3.904, 8.13], [-2.635, 6.368, 8.129], [-1.401, 3.755, 8.467], [-3.887, 5.206, 9.304], [-6.323, 4.513, 9.489], [-1.284, 5.977, 9.579], [-1.236, 1.368, 9.596], [2.096, 4.305, 10.49], [-3.01, 3.073, 10.609], [-5.572, 2.391, 10.649], [-0.404, 3.655, 10.807], [-4.836, 4.686, 11.842], [0.286, 1.394, 11.905], [-2.28, 5.3, 11.916], [-2.277, 0.844, 11.918], [1.019, 3.689, 13.098], [-4.107, 6.878, 13.077], [-1.553, 3.052, 13.107], [-4.106, 2.432, 13.094], [-5.976, 4.013, 14.257], [-3.433, 4.644, 14.275], [-0.873, 0.813, 14.288], [-0.881, 5.29, 14.277], [-2.658, 6.921, 15.489], [-2.657, 2.449, 15.501], [-5.206, 6.272, 15.495], [-0.098, 3.086, 15.488], [0.592, 5.316, 16.679], [-7.075, 3.4, 16.67], [-1.963, 4.682, 16.691], [-4.525, 4.037, 16.691], [1.276, 3.08, 17.86], [-3.825, 6.274, 17.869], [-1.278, 2.449, 17.863], [-3.828, 1.806, 17.877], [-5.613, 3.436, 19.087], [-3.048, 4.08, 19.124], [2.042, 5.35, 19.069], [-0.508, 4.71, 19.106], [-2.377, 1.826, 20.28], [0.166, 2.474, 20.239], [-2.321, 6.312, 20.268], [-4.966, 5.668, 20.265]]}}], "notes_on_the_results": {"notes": ["the search could add or remove atoms at the chemical potentials given, as if from a reservoir, and the interface energy includes what that gained; had the two crystals been their only source, with pure elements left over, the same cells would give 4.05 J/m², or less if those elements reacted in turn"]}, "run_times": ["structure search with the learned potential PET-MAD, 3 runs (148 to 186 atoms): 942 to 1,704 s each on 16 vCPUs (AMD EPYC).", "r²SCAN relaxation in our DFT code, 2 runs (164 to 186 atoms): 494 to 613 s each on 16 vCPUs (AMD EPYC).", "r²SCAN single point in our DFT code (164 atoms): 798 s on 16 vCPUs (AMD EPYC).", "r²SCAN single point in our DFT code (186 atoms): 332 s on 16 vCPUs (AMD EPYC)."]}